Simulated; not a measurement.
{"material": "amorphous Fe₆₇B₂₀Hf₁₃", "nominal_atomic_percent": {"B": 20.0, "Fe": 67.0, "Hf": 13.0}, "how_its_cells_were_made": "The learned potential PET-OMat-S 1.0 cooled 4 melts of about 100 atoms (starting temperature 3400 to 4000 K) at 94 to 110 K/ps, with its pressure corrected to DFT's, to 45% of their starting temperature, and then to 300 K in a few ps. VASP, in r²SCAN at one k-point, with collinear spin from a ferromagnetic start, then relaxed each glass's atoms and volume at 0 K. So fast a quench leaves more disorder than a real glass has, and the composition may really crystallise or unmix.", "cell": "Number 1 of 4. One cell's values scatter about the glass's.", "atoms_in_the_cell": {"B": 20, "Fe": 67, "Hf": 13}, "structure": {"method": "A learned potential's quench, relaxed in r²SCAN by VASP.", "cubic_cell_side_angstrom": 10.561, "positions_angstrom": {"B": [[0.26, 8.16, 4.6], [0.12, 9.26, 3.22], [5.28, 1.09, 1.57], [3.36, 5.49, 9.85], [10.05, 1.7, 9.06], [8.69, 0.54, 5.47], [3.8, 1.67, 5.1], [4.87, 7.63, 1.99], [3.05, 0.49, 3.68], [3.46, 0.0, 8.67], [2.85, 9.9, 7.12], [4.71, 7.29, 7.26], [8.34, 1.98, 6.45], [8.7, 3.59, 1.84], [7.46, 6.35, 2.89], [8.47, 8.68, 0.06], [3.95, 6.03, 4.88], [4.54, 2.0, 0.3], [5.25, 8.62, 0.61], [8.63, 0.99, 1.21]], "Fe": [[7.13, 4.58, 8.67], [8.75, 2.77, 10.42], [3.19, 5.87, 7.47], [3.13, 1.18, 1.65], [5.49, 5.73, 6.19], [10.44, 10.14, 5.07], [8.01, 7.02, 9.48], [9.33, 3.28, 7.74], [4.28, 9.68, 2.44], [10.53, 2.16, 5.4], [4.51, 10.38, 10.47], [2.11, 9.11, 4.14], [9.86, 9.62, 1.39], [2.66, 2.58, 3.51], [5.03, 1.6, 8.81], [8.82, 8.02, 3.39], [1.11, 2.2, 7.6], [7.59, 2.04, 4.55], [8.87, 0.15, 9.91], [6.68, 1.38, 10.55], [0.79, 4.36, 3.93], [5.05, 3.69, 7.52], [6.76, 10.38, 4.69], [7.61, 6.03, 4.93], [5.11, 1.25, 3.57], [10.06, 6.33, 5.13], [3.42, 1.44, 7.19], [7.09, 3.76, 6.3], [9.09, 8.9, 8.39], [0.99, 0.78, 3.28], [8.6, 5.74, 7.11], [2.66, 8.01, 8.27], [4.38, 5.62, 1.17], [4.14, 10.15, 5.21], [6.89, 7.44, 7.37], [4.9, 3.86, 9.98], [1.76, 9.64, 1.74], [2.83, 3.73, 8.58], [6.71, 7.37, 1.3], [0.56, 4.68, 6.99], [5.46, 5.7, 3.19], [9.84, 0.56, 7.29], [0.56, 3.42, 9.56], [7.31, 2.18, 8.33], [7.23, 4.11, 3.48], [9.51, 5.24, 9.31], [9.17, 4.07, 5.25], [1.83, 6.42, 5.18], [7.21, 2.09, 2.2], [7.55, 10.56, 7.38], [2.75, 1.71, 9.82], [5.12, 3.57, 4.6], [6.71, 9.24, 9.71], [1.9, 0.69, 5.62], [1.42, 5.66, 9.38], [10.29, 4.61, 0.95], [9.05, 0.34, 3.31], [5.72, 1.57, 6.2], [9.24, 5.29, 3.01], [8.94, 6.98, 1.27], [3.48, 7.99, 5.9], [1.06, 8.84, 6.58], [0.1, 6.96, 7.62], [3.39, 7.34, 3.26], [4.95, 3.32, 2.02], [3.09, 4.99, 3.3], [9.74, 2.66, 3.17]], "Hf": [[5.38, 6.66, 9.38], [3.04, 7.82, 0.38], [2.77, 3.78, 5.84], [8.66, 8.57, 5.91], [7.0, 9.87, 1.85], [0.42, 1.58, 0.91], [2.39, 3.94, 0.97], [0.86, 6.91, 2.57], [5.23, 9.55, 7.52], [0.15, 7.76, 10.19], [5.82, 7.97, 4.38], [1.15, 10.31, 9.02], [7.12, 4.89, 0.76]]}}, "density": {"method": "The volume that VASP's r²SCAN gave after the learned potential's quench.", "known_error": "Against 31 measured amorphous metals it was 3% high on average, and its root-mean-square error in a change was 9%.", "g_per_cm3": 8.85}}